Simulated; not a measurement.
{"formula": "EuIr3Ge7", "space_group": "R-3c", "property": "Mössbauer parameters", "of": {"nucleus": "193Ir"}, "method": {"name": "r²SCAN", "program": "dft", "known_error": "These runs use the DFT code's usual PAW data, as the ground state did."}, "notes": ["The hyperfine field rests on the calculated magnetic order, leaves out its orbital and dipolar parts, which can be as large, and isn't given as a value. It has hardly been tested at this nucleus, and may be several times off.", "Spin–orbit coupling is left out, which can move the gradients at and beside Eu and Ir. In our tests it moved some heavy elements' by next to nothing, and Bi's in Bi₂Se₃ by over half.", "The gradients are those of the magnetic state, whose order, uneven filling of the orbitals or slight distortion can give a site a gradient or an asymmetry that the structure's symmetry forbids.", "The remaining notes are on the crystal's structure and ground state.", "r²SCAN puts Eu's filled 4f levels too high, which narrows the gap of a compound of divalent Eu or closes it, and its volume can be 5% too small. It also binds trivalent Eu too weakly, by about 0.6 eV for each Eu atom beyond its usual error, in our test against measurement.", "r²SCAN can choose the wrong magnetic order in a metal."], "values": {"sites": {"Ir": {"isomer_shift_mm_per_s": -0.27, "quadrupole_splitting_mm_per_s": 1.4, "Vzz_1e21_V_per_m2": 8.36, "asymmetry": 0.72, "Vzz_axis": "towards a neighbouring Ge", "contact_hyperfine_field_T": null}}}, "structure": {"cell": {"a": 7.914, "c": 20.798}, "sites": [["Eu", "6b", 0, 0, 0], ["Ir", "18e", 0.3168, 0, 0.25], ["Ge", "6a", 0, 0, 0.25], ["Ge", "36f", 0.014, 0.2082, 0.1361]], "relaxed_in": "r²SCAN", "starting_structure": "a calculated one from the Materials Project"}, "ground_state": {"method": "r²SCAN", "program": "dft", "energy_above_hull_meV_per_atom": 0, "magnetic_order": "antiferromagnetic"}, "notes_on_the_results": {"notes": ["The parameters are for atoms at rest. Velocities are for the γ ray of 73 keV. The splitting has the sign of eQVzz, for the ground level's tabulated quadrupole moment Q of +751 mb (Stone, IAEA, INDC(NDS)-0833, 2021).", "At Ir the calculation gives a contact hyperfine field of zero.", "By Löwdin's projections in the DFT code, Ir's d orbitals hold 8.05 electrons, and dxy + dx²−y² − (dxz + dyz)/2 − dz² is +0.10, with z along the axis of Vzz. These counts move charge from anions to cations, so they compare only between sites with like neighbours, and to about 0.03 electron. A positive imbalance makes Vzz more positive, but uneven p orbitals, which aren't counted, often outweigh it.", "The isomer shift is against Ir metal, from the density at the nucleus by a straight line that is fitted to the measured shifts of 7 sites. So few sites make the known error itself unsure, and five of them are complex ions, which we calculated in salts of our own choice."]}, "run_times": {"this_property": ["r²SCAN single point with electric field gradients (22 atoms, 8×8×8 k-mesh, spin-polarised): 7.6 min on 16 vCPUs (Intel Xeon).", "r²SCAN single point with electric field gradients on a coarser k-mesh as a check (22 atoms, 320 k-points, spin-polarised): 2.6 min on 16 vCPUs (Intel Xeon).", "r²SCAN single point (22 atoms, 320 k-points, spin-polarised): 3.9 min on 16 vCPUs (AMD EPYC).", "Together these used 3.8 vCPU-hours."]}}